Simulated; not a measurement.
{"formula": "SrMgAu2Zn2", "space_group": "P-3m1", "property": "Bader charges", "method": {"name": "r²SCAN, with Bader's analysis of the density", "program": "our DFT code", "known_error": "In our tests on over 100 crystals, our DFT code's and VASP's mean charges of an element differed by 0.01 e in the median, and by about 0.3 e at most, in perchlorates, where our DFT code's match a calculation with all the electrons."}, "notes": ["A Bader charge is not an oxidation state: in a salt it's usually smaller, and in an alloy it also counts how the atoms share the space.", "Our own script averages the atoms' charges, and gives any maximum of the density on a bond between two like atoms of a non-metal or metalloid to those atoms.", "Electrons between the atoms, as in an electride, count as an atom's unless the density has a maximum there.", "The values leave out spin–orbit coupling."], "structure": {"cell": {"a": 4.485, "c": 7.256}, "sites": [["Sr", "1a", 0, 0, 0], ["Mg", "1b", 0, 0, 0.5], ["Au", "2d", "1/3", "2/3", 0.3045], ["Zn", "2d", "1/3", "2/3", 0.687]], "relaxed_in": "r²SCAN", "starting_structure": "a calculated one from the Alexandria database"}, "values": {"mean_charges_e": {"Sr": 1.44, "Mg": 1.59, "Au": -1.5, "Zn": -0.02}, "mean_basin_volumes_Å3": {"Sr": 20.1, "Mg": 6.3, "Au": 31.6, "Zn": 18.4}}, "ground_state": {"method": "r²SCAN", "program": "our DFT code", "energy_above_hull_meV_per_atom": 0, "magnetic_order": "none"}, "run_times": {"this_property": ["Our DFT code, r²SCAN single point with Bader charges (6 atoms, 847 k-points): 19 s on 4 vCPUs (AMD EPYC)."]}}